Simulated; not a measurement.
{"formula": "Sr8Cu4Mn6O15S4", "space_group": "C2/m", "property": "band gap", "method": {"name": "HSE06, without phonons or spin–orbit coupling", "program": "dft", "known_error": "In our tests HSE06 left no gap in two magnets that are measured to have one of about 1 eV or more."}, "notes": ["The calculation keeps the crystal's symmetry, so it could miss a gap that needs orbitals or charges to order, or atoms to pair.", "The remaining notes are on the crystal's structure and ground state.", "Without a U, r²SCAN can turn an insulating oxide or halide with moments into a metal.", "r²SCAN can give a metal moments that are too large, or that the real one lacks, and can choose the wrong order."], "caution": "The crystal's structure or ground state is in some doubt; see the notes after the results.", "values": {"band_gap_eV": 0.0}, "structure": {"cell": {"a": 5.483, "b": 34.357, "c": 5.483, "beta": 90.3}, "sites": [["Sr", "8j", 0.2426, 0.0577, 0.7573], ["Sr", "8j", 0.2478, 0.1656, 0.7522], ["Cu", "4g", 0, 0.2501, 0], ["Cu", "4h", 0, 0.2501, 0.5], ["Mn", "4i", 0.242, 0, 0.2419], ["Mn", "8j", 0.2463, 0.388, 0.7463], ["O", "2a", 0, 0, 0], ["O", "2b", 0, 0.5, 0], ["O", "2c", 0, 0, 0.5], ["O", "4g", 0, 0.1145, 0], ["O", "4g", 0, 0.3817, 0], ["O", "4h", 0, 0.1183, 0.5], ["O", "4h", 0, 0.3783, 0.5], ["O", "8j", 0.219, 0.4463, 0.7192], ["S", "8j", 0.2495, 0.2089, 0.2499]], "relaxed_in": "r²SCAN", "starting_structure": "a calculated one from the Materials Project"}, "ground_state": {"method": "r²SCAN", "program": "dft", "energy_above_hull_meV_per_atom": 20, "band_gap_eV": 0.0, "magnetic_order": "ferrimagnetic", "kind_of_order_is_decided_in_this_method": false}, "notes_on_the_results": {"notes": ["Neither spin has a gap at the Fermi level in HSE06.", "The remaining notes are on the crystal's structure and ground state.", "The magnetic order is undecided, since the lowest states are too close to rank with confidence.", "In its magnetic order, a distortion shifts atoms by up to 0.03 Å, which is averaged out in the structure that is given."]}, "run_times": {"this_property": ["HSE06 single point with band energies, 2 runs (37 atoms, 30 k-points, bands at 11 k-points, spin-polarised): 4.3 to 4.5 min each on 32 vCPUs (AMD EPYC).", "PBEsol+U single point, 2 runs (37 atoms, 9 k-points, spin-polarised): 50 to 57 s each on 4 vCPUs (AMD EPYC).", "PBEsol+U search for the lowest filling of the orbitals (37 atoms, 9 k-points, spin-polarised, light settings): 11 min on 4 vCPUs (AMD EPYC).", "Together these used 5.5 vCPU-hours."]}}